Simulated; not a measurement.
{"formula": "MnIrBr6", "space_group": "P-31m", "property": "Bader charges", "method": {"name": "r²SCAN+U+rVV10 (U = 1.7 eV on Mn), with Bader's analysis of the density", "program": "our DFT code", "known_error": "In our tests on over 100 crystals, our DFT code's and VASP's mean charges of an element differed by 0.01 e in the median, and by about 0.3 e at most, in perchlorates, where our DFT code's match a calculation with all the electrons."}, "notes": ["A Bader charge is not an oxidation state: in a salt it's usually smaller, and in an alloy it also counts how the atoms share the space.", "Our own script averages the atoms' charges, and gives any maximum of the density on a bond between two like atoms of a non-metal or metalloid to those atoms.", "Electrons between the atoms, as in an electride, count as an atom's unless the density has a maximum there.", "The values leave out spin–orbit coupling.", "The remaining notes are on the crystal's structure and ground state.", "The magnetic orders were compared without spin–orbit coupling, which is strong on Ir, and can change which is lowest.", "r²SCAN+U+rVV10 can choose the wrong magnetic order, or give one to a crystal that really has none."], "caution": "The crystal's structure or ground state is in some doubt; see the notes after the results.", "structure": {"cell": {"a": 6.393, "c": 6.301}, "sites": [["Mn", "1a", 0, 0, 0], ["Ir", "1b", 0, 0, 0.5], ["Br", "6k", 0.3142, 0, 0.267]], "relaxed_in": "r²SCAN+U+rVV10 (U = 1.7 eV on Mn)", "starting_structure": "a calculated one from the Alexandria database"}, "values": {"mean_charges_e": {"Mn": 1.37, "Ir": 0.74, "Br": -0.35}, "mean_basin_volumes_Å3": {"Mn": 11.3, "Ir": 15.8, "Br": 32.6}}, "ground_state": {"method": "r²SCAN+U+rVV10", "program": "our DFT code", "energy_above_hull_meV_per_atom": 47, "magnetic_order": "ferrimagnetic"}, "notes_on_the_results": {"notes": ["The remaining notes are on the crystal's structure and ground state.", "The crystal's relaxation began in space group C2/m with 8 atoms in the primitive cell, and ended within 0.03 Å of the higher symmetry of space group P-31m.", "The crystal comes out as a metal with its U, which suits insulators: a U favours moments, and an order of charges or orbitals that would open a gap can be missed.", "Spin–orbit coupling takes the ground state's density of states at the Fermi level from 0.52 to 0.31 per eV per atom. So large a change may come from a sharp peak, and is then unreliable."]}, "run_times": {"this_property": ["Our DFT code, r²SCAN+U+rVV10 single point with Bader charges (8 atoms, 448 k-points, spin-polarised): 1.7 min on 16 vCPUs (Intel Xeon)."]}}